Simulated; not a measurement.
{"formula": "Rb4AgBr3", "space_group": "Cmmm", "property": "relaxed structure and formation energy", "method": {"name": "r²SCAN+rVV10", "program": "dft"}, "notes": ["A learned potential took the relaxation's first steps, and DFT finished it. No distortion of lower symmetry was looked for, except any that an order of spins or orbitals brings, so the crystal may be unstable against one.", "The hull is built from a list of measured and predicted phases of these elements, in the same method. Most of those were relaxed by a learned potential and then loosely by DFT, which in a few left the potential's cell as it was.", "In our tests the cohesive energies of 22 transition metals missed by 0.4 eV per atom on average, and a compound carries its elements' errors in proportion.", "A label such as Rb1 counts that element's sites, in the structure's order.", "The formation energy is relative to bcc Rb, fcc Ag and solid Br₂.", "Our list of phases has no other structure of this formula, so none was compared.", "r²SCAN+rVV10 puts Cu's and Ag's filled d levels too high, so such a compound's gap is typically 1 to 2 eV too narrow, and can close."], "values": {"formation_energy_eV_per_atom": -1.405, "energy_above_hull_meV_per_atom": 83, "cohesive_energy_eV_per_atom": 2.77, "band_gap_eV": 2.31, "gap_is_direct": true, "least_direct_gap_eV": 2.31, "density_g_per_cm3": 3.47, "volume_Å3_per_atom": 41.29, "magnetic_order": "none", "dimensions_of_bonding": 3, "is_polar": false, "nearest_neighbours_Å": {"Rb–Br": 3.4, "Rb–Ag": 3.5}, "neighbours": {"Rb1": "4 Br (2 at 3.40 and 2 at 3.46 Å) and 2 Ag at 3.51 Å [RbBr₄, with angles of 91 and 178°]", "Rb2": "5 Br (1 at 3.41 and 4 at 3.46 Å) and 1 Ag at 3.50 Å", "Ag": "6 Rb (2 at 3.50 and 4 at 3.51 Å) [octahedron]", "Br1": "6 Rb (4 at 3.40 and 2 at 3.41 Å)", "Br2": "6 Rb at 3.46 Å"}, "lowest_mixture_of_other_formulas": [{"formula": "RbBr", "space_group": "Pm-3m", "share_of_atoms": 0.75, "formation_energy_eV_per_atom": -1.985, "structure_is_from": "the Materials Project"}, {"formula": "Ag", "share_of_atoms": 0.125}, {"formula": "Rb", "share_of_atoms": 0.125}], "energy_above_that_mixture_meV_per_atom": 83}, "structure": {"cell": {"a": 9.828, "b": 13.825, "c": 4.863}, "sites": [["Rb", "4g", 0.2424, 0, 0], ["Rb", "4j", 0, 0.2469, 0.5], ["Ag", "2c", 0.5, 0, 0.5], ["Br", "2d", 0, 0, 0.5], ["Br", "4e", 0.25, 0.25, 0]], "relaxed_in": "r²SCAN+rVV10", "before_relaxation": {"source": "a calculated one from the Alexandria database", "space_group": "Cmmm", "cell": {"a": 10.092, "b": 14.2, "c": 4.999}, "sites": [["Rb", "4g", 0.241, 0, 0], ["Rb", "4j", 0, 0.2464, 0.5], ["Ag", "2c", 0.5, 0, 0.5], ["Br", "2d", 0, 0, 0.5], ["Br", "4e", 0.25, 0.25, 0]]}}, "notes_on_the_results": {"notes": ["The RbBr in the mixture lies 3 meV per atom below its usual form, which is in space group Fm-3m (COD 9009737).", "The relaxed crystal is itself among the listed phases, one from Alexandria.", "No moments survive from a start with parallel spins.", "The band gap is direct, at the zone-boundary point k = (0, 0, 0.5). Here k is in the reciprocal axes of the conventional cell."], "on_the_method": {"known_error": "On compounds with a large volume per atom in our tests, it missed measured formation enthalpies by 0.06 eV per atom and volumes by 1.7% on average. Its competing phases and elements may have used any of our builds. Put on one zero, their energies agreed within 0.13 meV per atom in nine of ten, but about one magnetic run in fifty ended in another state."}}, "run_times": {"relaxation_and_ground_state": ["The learned potential PET-MAD, first guess at the structure, which DFT may not use (8 atoms): 9 s on 4 vCPUs (Intel Xeon).", "r²SCAN+rVV10 single point (8 atoms, 32 k-points, spin-polarised): 19 s on 4 vCPUs (Intel Xeon).", "r²SCAN+rVV10 relaxation (8 atoms, 32 k-points, 5 steps): 15 s on 4 vCPUs (Intel Xeon).", "r²SCAN+rVV10 relaxation (8 atoms, 120 k-points, 2 steps): 6 s on 16 vCPUs (Intel Xeon).", "r²SCAN+rVV10 single point with band energies, 2 runs (8 atoms, 32 k-points): 18 s (bands at 25 k-points) and 21 s (bands at 46 k-points) on 4 vCPUs (Intel Xeon).", "Together these used 7.1 vCPU-minutes."]}}